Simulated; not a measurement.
{"formula": "Ti3AuO", "space_group": "Cmcm", "property": "electric field gradients and quadrupole couplings", "method": {"name": "r²SCAN", "program": "dft", "known_error": "These runs use's own PAW data, which differ from the ground state's."}, "notes": ["The gradients are for atoms at rest. Vzz is the tensor's principal value of largest size. A coupling is the size of eQVzz/h, for the isotope's tabulated quadrupole moment Q (Stone, IAEA, INDC(NDS)-0833, 2021). A site's number counts its element's sites in the structure's order.", "Spin–orbit coupling is left out, which can move the gradients at and beside Au. In our tests it moved some heavy elements' by next to nothing, and Bi's in Bi₂Se₃ by over half."], "caution": "Some of these results are doubtful; see the notes after them.", "structure": {"cell": {"a": 3.127, "b": 10.729, "c": 8.395}, "sites": [["Ti", "4c", 0, 0.0363, 0.25], ["Ti", "8f", 0, 0.3768, 0.0431], ["Au", "4c", 0, 0.7487, 0.25], ["O", "4a", 0, 0, 0]], "relaxed_in": "r²SCAN", "starting_structure": "a calculated one from the Open Quantum Materials Database"}, "values": {"sites": {"Ti1": {"Vzz_1e21_V_per_m2": -4.18, "asymmetry": 0.34, "isotope": "49Ti", "quadrupole_coupling_size_MHz": 25.0, "highest_NQR_line_MHz": 5.29}, "Ti2": {"Vzz_1e21_V_per_m2": -0.27, "asymmetry": 0.55, "isotope": "49Ti", "quadrupole_coupling_size_MHz": 1.6, "highest_NQR_line_MHz": 0.333}, "Au": {"Vzz_1e21_V_per_m2": 31.0, "asymmetry": 0.24, "Vzz_axis": "along a", "isotope": "197Au", "quadrupole_coupling_size_MHz": 410, "highest_NQR_line_MHz": 207}, "O": {"Vzz_1e21_V_per_m2": -1.01, "asymmetry": 0.15, "isotope": "17O", "quadrupole_coupling_size_MHz": 0.623, "highest_NQR_line_MHz": 0.186}}}, "ground_state": {"method": "r²SCAN", "program": "dft", "energy_above_hull_meV_per_atom": 40, "magnetic_order": "none"}, "notes_on_the_results": {"notes": ["By Löwdin's projections in the DFT code, Au's d orbitals hold 9.49 electrons, and dxy + dx²−y² − (dxz + dyz)/2 − dz² is −0.06, with z along the axis of Vzz. These counts move charge from anions to cations, so they compare only between sites with like neighbours, and to about 0.03 electron. A positive imbalance makes Vzz more positive, but uneven p orbitals, which aren't counted, often outweigh it.", "The gradient at Au is less sure than the known error says. Those of linear gold(I) were 11 to 38% too small, and those of square-planar gold(III) up to 1.9 mm/s off, most of all where the measured one is near zero.", "At Ti1, Ti2 and O, a coarser mesh of k-points may change the gradient by up to a quarter, or by 0.04 × 10²¹ V/m² where it is small.", "The remaining notes are on the crystal's structure and ground state.", "The crystal lies 40 meV per atom above another structure of this formula, one from OQMD in space group Pm-3m."]}, "run_times": {"this_property": ["r²SCAN single point with electric field gradients (10 atoms, 3,024 k-points): 80 s on 4 vCPUs (Intel Xeon).", "r²SCAN single point with electric field gradients on a coarser k-mesh as a check (10 atoms, 1,280 k-points): 48 s on 4 vCPUs (Intel Xeon).", "r²SCAN single point (10 atoms, 648 k-points): 31 s on 4 vCPUs (AMD EPYC).", "Together these used 11 vCPU-minutes."]}}